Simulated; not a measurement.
{"formula": "Pu3BiH3", "space_group": "Pm-3n", "property": "relaxed structure and formation energy", "method": {"name": "r²SCAN", "program": "dft", "known_error": "On compounds of Pa to Cm in our tests, with or without rVV10, it missed over 50 measured formation enthalpies by 0.07 to 0.08 eV per atom and 147 volumes by 2.2% on average."}, "notes": ["A learned potential took the relaxation's first steps, and DFT finished it. No distortion of lower symmetry was looked for, except any that an order of spins or orbitals brings, so the crystal may be unstable against one.", "The values with spin–orbit coupling rest on a further run, with no atom moved and the spins started along c. All the others leave it out. With Pa to Cm we haven't tested the coupling's effect on the formation energy against measurement, and it can differ much between functionals and between programs.", "The hull is built from a list of measured and predicted phases of these elements, in the same method. Most of those were relaxed by a learned potential and then loosely by DFT, which in a few left the potential's cell as it was.", "In our tests the cohesive energies of Th to Cm missed by up to 1 eV per atom.", "Without spin–orbit coupling, which lowers free atoms of Tl, Pb, Bi and Po, the cohesive energy is too high.", "The density takes Pu's mass number as 244.", "The states at the Fermi level are averaged over about 0.1 eV.", "The formation energy leaves out zero-point energy, which matters with so much hydrogen.", "Our list of phases has no other structure of this formula, so none was compared.", "A partly filled 5f shell has several states in r²SCAN, and a calculation can end in one that is up to 0.1 eV per atom above the lowest, with another gap and another ranking of the magnetic orders. In our tests, r²SCAN's volumes for metals with moments on plutonium ran from 6% too small to 10% too large.", "The moments on plutonium are the spins alone, without the orbital moment, which opposes the spin and is usually as large or larger. The real moments on plutonium, and their order, may be quite different, and in many such metals they vanish. With five 5f electrons plutonium's real moment is about 1 μB at most, and with six it is zero, so a larger spin here doesn't mean a larger real moment.", "Plutonium has no stable isotope, so this crystal is radioactive.", "DFT can miss strong correlation in the 5f bands of plutonium, so the real states at the Fermi level may be quite different.", "r²SCAN can give a metal moments that are too large, or that the real one lacks, and can choose the wrong order."], "caution": "Some of these results are doubtful; see the notes after them.", "values": {"formation_energy_eV_per_atom": -0.645, "energy_above_hull_meV_per_atom": 30, "cohesive_energy_eV_per_atom": 3.36, "band_gap_eV": 0.0, "states_at_fermi_level_per_eV_per_atom": 0.99, "unenhanced_sommerfeld_coefficient_mJ_per_K2_per_mol_of_atoms": 2.34, "density_g_per_cm3": 12.09, "volume_Å3_per_atom": 18.53, "magnetic_order": "ferromagnetic", "kind_of_order_is_decided_in_this_method": true, "net_moment_μB_per_formula_unit": 17.99, "formation_energy_with_spin_orbit_eV_per_atom": -0.59, "band_gap_with_spin_orbit_eV": 0.0, "states_at_fermi_level_with_spin_orbit_per_eV_per_atom": 0.8, "dimensions_of_bonding": 3, "is_polar": false, "nearest_neighbours_Å": {"Pu–H": 2.25, "Pu–Bi": 3.57}, "neighbours": {"Pu": "4 H at 2.25 Å, 2 Pu at 3.19 Å and 4 Bi at 3.57 Å [PuH₄ tetrahedron, angles 90 to 120°]", "Bi": "12 Pu at 3.57 Å", "H": "4 Pu at 2.25 Å"}, "lowest_mixture_of_other_formulas": [{"formula": "PuH2", "space_group": "Fm-3m", "share_of_atoms": 0.643, "formation_energy_eV_per_atom": -0.638, "structure_is_from": "the Materials Project"}, {"formula": "Pu5Bi3", "space_group": "P6_3/mcm", "share_of_atoms": 0.191, "formation_energy_eV_per_atom": -0.71, "structure_is_by_analogy": true}, {"formula": "Pu4Bi3", "space_group": "I-43d", "share_of_atoms": 0.167, "formation_energy_eV_per_atom": -0.779, "structure_is_from": "the Materials Project"}], "energy_above_that_mixture_meV_per_atom": 30}, "structure": {"cell": {"a": 6.378}, "sites": [["Pu", "6c", 0.25, 0, 0.5], ["Bi", "2a", 0, 0, 0], ["H", "6d", 0.25, 0.5, 0]], "relaxed_in": "r²SCAN", "before_relaxation": {"source": "a calculated one from the Alexandria database", "left_out_as_compressed": true, "compared_with": "the relaxed cell, which is over 3% larger"}}, "notes_on_the_results": {"notes": ["Through its 4 H, Pu shares edges with 2 Pu, and corners with 8 Pu (Pu–H–Pu 120°). That count leaves out Bi.", "The formation energy is relative to distorted δ-Pu (not its usual form, antiferromagnetic in r²SCAN, unlike the real metal), rhombohedral Bi and H₂ molecules.", "The relaxed crystal is itself among the listed phases, one from Alexandria.", "Spin–orbit coupling's change in the states at the Fermi level is so large that it may come from a sharp peak in the density of states, and is then unreliable."]}, "run_times": {"relaxation_and_ground_state": ["The learned potential PET-OMat, first guess at the structure, which DFT may not use (14 atoms): 9 s on 4 vCPUs (AMD EPYC).", "r²SCAN single point, 5 runs (14 atoms, spin-polarised): from 61 s (54 k-points) to 6.6 min (128 k-points, light settings) on 4 vCPUs (Intel Xeon), summing to 14 min.", "r²SCAN single point, 7 runs (spin-polarised): from 44 s (14 atoms, 500 k-points) to 3.8 min (28 atoms, 200 k-points) on 16 vCPUs (Intel Xeon), summing to 11 min.", "r²SCAN relaxation, 3 runs (spin-polarised): from 95 s (14 atoms, 128 k-points, 5 steps) to 6.9 min (28 atoms, 72 k-points, 8 steps) on 16 vCPUs (Intel Xeon), summing to 10 min.", "r²SCAN single point with band energies, 3 runs (14 atoms, 500 k-points, spin-polarised): from 54 s (bands at 23 k-points) to 64 s (bands at 44 k-points) on 16 vCPUs (Intel Xeon), summing to 2.9 min.", "r²SCAN single point with density of states (14 atoms, 5×5×5 k-mesh, 10×10×10 k-mesh for the density of states, spin-polarised): 36 s on 16 vCPUs (Intel Xeon).", "r²SCAN+SOC single point with density of states (14 atoms, 5×5×5 k-mesh, 10×10×10 k-mesh for the density of states): 7.0 min on 16 vCPUs (Intel Xeon).", "Together these used 9.4 vCPU-hours."]}}